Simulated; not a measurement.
{"material": "amorphous Sc₀.₇Er₀.₃O₁.₅ on GaN", "family": "amorphous insulators on GaN and silicon carbide", "design": {"channel": "GaN", "host": "Sc", "guest": "Er", "share": 0.3, "nitrogen": 0}, "what": "one periodic stack of amorphous Sc₀.₇Er₀.₃O₁.₅ and GaN(0001), with two interfaces", "formula": "Er13Ga120Sc31H18N120O75", "method": "Quenched from the melt with the learned potential PET-MAD, and partly relaxed in r²SCAN (our DFT code) with the channel's inner planes held. The barriers use this stack's line-up, HSE06 edges for the channel, and dielectric-dependent PBE0 edges for the vibrating glass. The channel is two mirrored halves, whose backs are capped with hydrogen and face each other across a gap.", "check_against_measurements": {"summary": "Barriers for holes were compared with 18 photoemission values from three groups, mostly of simple oxides on GaN. A change of insulator within one group's values was 0.63 eV off, against 1.03 eV for predicting no change, but among the metal oxides alone it was hardly better than predicting no change. Barriers for electrons failed the same check (1.6 eV off, no better than no change), and oxynitrides, the interface's own dipole and the other properties are unchecked.", "properties": {"barrier for holes": {"bar": "missed, with an error in a change of 0.63 eV, where 0.5 was allowed and predicting no change gives 1.03", "least_change_taken_as_resolved": "0.65 eV"}}, "failed": {"barrier for electrons": "an error in a change of 1.63 eV, against a bar of 0.50 and 1.60 for predicting no change"}}, "known_limit": "Against 12 measured cases on GaN and SiC, ten of this method's conduction edges were within about 0.8 eV, as often high as low. MgO's was about 3 eV too low, and that of an oxide of Al and Ti 1.5 eV too high. So a change in the barrier for electrons between insulators was no better than predicting none. Where our DFT code holds a lanthanide's 4f shell in the core, it uses pslibrary's PAW files with an added f projector. That projector was set by agreement with VASP, so a repeat in VASP isn't wholly independent.", "caveats": ["The learned potential treated Er as Y. DFT has Er with its 4f shell in the core, so the edges leave out any 4f levels.", "By our own rule, a cell is partly crystallised if its cations' strongest Bragg peak is over half a perfect crystal's. Glassy ones have 0.15 to 0.4 of it, and some lie between.", "The hybrid's gaps of these glasses can miss those of real films by about 2 eV either way. Silica's is 9.9 eV against a measured 8.9 (Afanas'ev and Stesmans, 2000), and MgO's barriers on GaN are 2.3 eV for holes and 0.1 for electrons, against a measured 1.2 and 2.8 (Supardan and colleagues, 2019)."], "quench_ps": 13.8, "partly_crystallised": false, "strongest_bragg_peak_of_the_cations": 0.249, "barriers_ev": {"electrons": 1.665, "holes": 1.04}, "r2scan_gap_at_one_k_point_ev": 2.402, "largest_force_left_ev_angstrom": 0.098, "structure_from_learned_potential": {"lattice_angstrom": [[9.567, 5.524, 0.0], [-9.567, 5.524, 0.0], [0.0, 0.0, 45.378]], "sites_fractional": [["Ga", 0.0016, 0.502, 0.6185], ["Ga", 0.1672, 0.8332, 0.6159], ["Ga", 0.9985, 0.9978, 0.6188], ["Ga", 0.1716, 0.336, 0.6184], ["Ga", 0.3368, 0.6679, 0.6181], ["Ga", 0.3339, 0.1696, 0.6156], ["Ga", 0.5027, 0.5015, 0.6203], ["Ga", 0.6691, 0.8366, 0.6193], ["Ga", 0.503, 0.0022, 0.6161], ["Ga", 0.6686, 0.3371, 0.621], ["Ga", 0.8352, 0.6697, 0.6199], ["Ga", 0.8319, 0.1695, 0.6183], ["N", 0.1691, 0.6662, 0.6039], ["N", 0.3347, 0.0012, 0.6032], ["N", 0.1638, 0.166, 0.6041], ["N", 0.3376, 0.5003, 0.6042], ["N", 0.5027, 0.8345, 0.604], ["N", 0.5043, 0.3375, 0.6047], ["N", 0.6686, 0.6689, 0.6056], ["N", 0.8331, 0.0028, 0.6045], ["N", 0.6683, 0.1727, 0.6042], ["N", 0.8348, 0.5032, 0.6052], ["N", 0.9991, 0.8331, 0.604], ["N", 0.002, 0.3346, 0.605], ["Ga", 0.167, 0.666, 0.5609], ["Ga", 0.3336, 0.0001, 0.5604], ["Ga", 0.1655, 0.1664, 0.561], ["Ga", 0.3343, 0.4998, 0.5613], ["Ga", 0.5005, 0.833, 0.561], ["Ga", 0.5018, 0.3349, 0.5615], ["Ga", 0.6669, 0.6668, 0.5619], ["Ga", 0.833, 0.0003, 0.5614], ["Ga", 0.6674, 0.1684, 0.5612], ["Ga", 0.8333, 0.5004, 0.5618], ["Ga", 0.9991, 0.833, 0.561], ["Ga", 0.0004, 0.3335, 0.5615], ["N", 0.0, 0.5, 0.547], ["N", 0.1667, 0.8333, 0.547], ["N", 0.0, 0.0, 0.547], ["N", 0.1667, 0.3333, 0.547], ["N", 0.3333, 0.6667, 0.547], ["N", 0.3333, 0.1667, 0.547], ["N", 0.5, 0.5, 0.547], ["N", 0.6667, 0.8333, 0.547], ["N", 0.5, 0.0, 0.547], ["N", 0.6667, 0.3333, 0.547], ["N", 0.8333, 0.6667, 0.547], ["N", 0.8333, 0.1667, 0.547], ["Ga", 0.0, 0.5, 0.5038], ["Ga", 0.1667, 0.8333, 0.5038], ["Ga", 0.0, 0.0, 0.5038], ["Ga", 0.1667, 0.3333, 0.5038], ["Ga", 0.3333, 0.6667, 0.5038], ["Ga", 0.3333, 0.1667, 0.5038], ["Ga", 0.5, 0.5, 0.5038], ["Ga", 0.6667, 0.8333, 0.5038], ["Ga", 0.5, 0.0, 0.5038], ["Ga", 0.6667, 0.3333, 0.5038], ["Ga", 0.8333, 0.6667, 0.5038], ["Ga", 0.8333, 0.1667, 0.5038], ["N", 0.1667, 0.6667, 0.4897], ["N", 0.3333, 1.0, 0.4897], ["N", 0.1667, 0.1667, 0.4897], ["N", 0.3333, 0.5, 0.4897], ["N", 0.5, 0.8333, 0.4897], ["N", 0.5, 0.3333, 0.4897], ["N", 0.6667, 0.6667, 0.4897], ["N", 0.8333, 1.0, 0.4897], ["N", 0.6667, 0.1667, 0.4897], ["N", 0.8333, 0.5, 0.4897], ["N", 0.0, 0.8333, 0.4897], ["N", 1.0, 0.3333, 0.4897], ["Ga", 0.1667, 0.6667, 0.4466], ["Ga", 0.3333, 1.0, 0.4466], ["Ga", 0.1667, 0.1667, 0.4466], ["Ga", 0.3333, 0.5, 0.4466], ["Ga", 0.5, 0.8333, 0.4466], ["Ga", 0.5, 0.3333, 0.4466], ["Ga", 0.6667, 0.6667, 0.4466], ["Ga", 0.8333, 1.0, 0.4466], ["Ga", 0.6667, 0.1667, 0.4466], ["Ga", 0.8333, 0.5, 0.4466], ["Ga", 0.0, 0.8333, 0.4466], ["Ga", 1.0, 0.3333, 0.4466], ["N", 0.0, 0.5, 0.4325], ["N", 0.1667, 0.8333, 0.4325], ["N", 0.0, 0.0, 0.4325], ["N", 0.1667, 0.3333, 0.4325], ["N", 0.3333, 0.6667, 0.4325], ["N", 0.3333, 0.1667, 0.4325], ["N", 0.5, 0.5, 0.4325], ["N", 0.6667, 0.8333, 0.4325], ["N", 0.5, 0.0, 0.4325], ["N", 0.6667, 0.3333, 0.4325], ["N", 0.8333, 0.6667, 0.4325], ["N", 0.8333, 0.1667, 0.4325], ["Ga", 0.0, 0.5, 0.3894], ["Ga", 0.1667, 0.8333, 0.3894], ["Ga", 0.0, 0.0, 0.3894], ["Ga", 0.1667, 0.3333, 0.3894], ["Ga", 0.3333, 0.6667, 0.3894], ["Ga", 0.3333, 0.1667, 0.3894], ["Ga", 0.5, 0.5, 0.3894], ["Ga", 0.6667, 0.8333, 0.3894], ["Ga", 0.5, 0.0, 0.3894], ["Ga", 0.6667, 0.3333, 0.3894], ["Ga", 0.8333, 0.6667, 0.3894], ["Ga", 0.8333, 0.1667, 0.3894], ["N", 0.1667, 0.6667, 0.3753], ["N", 0.3333, 1.0, 0.3753], ["N", 0.1667, 0.1667, 0.3753], ["N", 0.3333, 0.5, 0.3753], ["N", 0.5, 0.8333, 0.3753], ["N", 0.5, 0.3333, 0.3753], ["N", 0.6667, 0.6667, 0.3753], ["N", 0.8333, 1.0, 0.3753], ["N", 0.6667, 0.1667, 0.3753], ["N", 0.8333, 0.5, 0.3753], ["N", 0.0, 0.8333, 0.3753], ["N", 1.0, 0.3333, 0.3753], ["H", 0.3333, 1.0, 0.3528], ["H", 0.1667, 0.1667, 0.3528], ["H", 0.3333, 0.5, 0.3528], ["H", 0.5, 0.8333, 0.3528], ["H", 0.6667, 0.6667, 0.3528], ["H", 0.6667, 0.1667, 0.3528], ["H", 0.8333, 0.5, 0.3528], ["H", 0.0, 0.8333, 0.3528], ["H", 1.0, 0.3333, 0.3528], ["Ga", 0.0047, 0.4995, 0.9981], ["Ga", 0.1691, 0.8329, 0.9984], ["Ga", 0.0005, 0.0002, 0.9979], ["Ga", 0.1639, 0.3296, 1.0], ["Ga", 0.3349, 0.6671, 0.9991], ["Ga", 0.3352, 0.1655, 0.9988], ["Ga", 0.5002, 0.4979, 0.0078], ["Ga", 0.6701, 0.8305, 0.9998], ["Ga", 0.5014, 0.9982, 0.0007], ["Ga", 0.6737, 0.3336, 0.0026], ["Ga", 0.8367, 0.6672, 0.9982], ["Ga", 0.8296, 0.1645, 0.0], ["N", 0.1683, 0.6665, 0.0137], ["N", 0.3352, 1.0, 0.014], ["N", 0.168, 0.1645, 0.0133], ["N", 0.3325, 0.4982, 0.014], ["N", 0.5031, 0.8308, 0.0139], ["N", 0.5021, 0.3316, 0.0144], ["N", 0.6693, 0.6643, 0.0142], ["N", 0.8351, 0.9985, 0.0138], ["N", 0.6655, 0.1634, 0.0155], ["N", 0.8395, 0.5044, 0.014], ["N", 0.0012, 0.8343, 0.0125], ["N", 0.9975, 0.3312, 0.0141], ["Ga", 0.1663, 0.6668, 0.0566], ["Ga", 0.3333, 0.9995, 0.0569], ["Ga", 0.1665, 0.1658, 0.0566], ["Ga", 0.3312, 0.5, 0.0579], ["Ga", 0.5004, 0.833, 0.0569], ["Ga", 0.4998, 0.3308, 0.0582], ["Ga", 0.6693, 0.6685, 0.058], ["Ga", 0.8344, 0.0004, 0.0568], ["Ga", 0.6667, 0.1654, 0.0578], ["Ga", 0.8355, 0.5017, 0.0569], ["Ga", 0.0008, 0.834, 0.0562], ["Ga", 0.999, 0.3334, 0.0569], ["N", 0.0, 0.5, 0.0713], ["N", 0.1667, 0.8333, 0.0713], ["N", 0.0, 0.0, 0.0713], ["N", 0.1667, 0.3333, 0.0713], ["N", 0.3333, 0.6667, 0.0713], ["N", 0.3333, 0.1667, 0.0713], ["N", 0.5, 0.5, 0.0713], ["N", 0.6667, 0.8333, 0.0713], ["N", 0.5, 0.0, 0.0713], ["N", 0.6667, 0.3333, 0.0713], ["N", 0.8333, 0.6667, 0.0713], ["N", 0.8333, 0.1667, 0.0713], ["Ga", 0.0, 0.5, 0.1145], ["Ga", 0.1667, 0.8333, 0.1145], ["Ga", 0.0, 0.0, 0.1145], ["Ga", 0.1667, 0.3333, 0.1145], ["Ga", 0.3333, 0.6667, 0.1145], ["Ga", 0.3333, 0.1667, 0.1145], ["Ga", 0.5, 0.5, 0.1145], ["Ga", 0.6667, 0.8333, 0.1145], ["Ga", 0.5, 0.0, 0.1145], ["Ga", 0.6667, 0.3333, 0.1145], ["Ga", 0.8333, 0.6667, 0.1145], ["Ga", 0.8333, 0.1667, 0.1145], ["N", 0.1667, 0.6667, 0.1286], ["N", 0.3333, 1.0, 0.1286], ["N", 0.1667, 0.1667, 0.1286], ["N", 0.3333, 0.5, 0.1286], ["N", 0.5, 0.8333, 0.1286], ["N", 0.5, 0.3333, 0.1286], ["N", 0.6667, 0.6667, 0.1286], ["N", 0.8333, 1.0, 0.1286], ["N", 0.6667, 0.1667, 0.1286], ["N", 0.8333, 0.5, 0.1286], ["N", 0.0, 0.8333, 0.1286], ["N", 1.0, 0.3333, 0.1286], ["Ga", 0.1667, 0.6667, 0.1717], ["Ga", 0.3333, 1.0, 0.1717], ["Ga", 0.1667, 0.1667, 0.1717], ["Ga", 0.3333, 0.5, 0.1717], ["Ga", 0.5, 0.8333, 0.1717], ["Ga", 0.5, 0.3333, 0.1717], ["Ga", 0.6667, 0.6667, 0.1717], ["Ga", 0.8333, 1.0, 0.1717], ["Ga", 0.6667, 0.1667, 0.1717], ["Ga", 0.8333, 0.5, 0.1717], ["Ga", 0.0, 0.8333, 0.1717], ["Ga", 1.0, 0.3333, 0.1717], ["N", 0.0, 0.5, 0.1858], ["N", 0.1667, 0.8333, 0.1858], ["N", 0.0, 0.0, 0.1858], ["N", 0.1667, 0.3333, 0.1858], ["N", 0.3333, 0.6667, 0.1858], ["N", 0.3333, 0.1667, 0.1858], ["N", 0.5, 0.5, 0.1858], ["N", 0.6667, 0.8333, 0.1858], ["N", 0.5, 0.0, 0.1858], ["N", 0.6667, 0.3333, 0.1858], ["N", 0.8333, 0.6667, 0.1858], ["N", 0.8333, 0.1667, 0.1858], ["Ga", 0.0, 0.5, 0.2289], ["Ga", 0.1667, 0.8333, 0.2289], ["Ga", 0.0, 0.0, 0.2289], ["Ga", 0.1667, 0.3333, 0.2289], ["Ga", 0.3333, 0.6667, 0.2289], ["Ga", 0.3333, 0.1667, 0.2289], ["Ga", 0.5, 0.5, 0.2289], ["Ga", 0.6667, 0.8333, 0.2289], ["Ga", 0.5, 0.0, 0.2289], ["Ga", 0.6667, 0.3333, 0.2289], ["Ga", 0.8333, 0.6667, 0.2289], ["Ga", 0.8333, 0.1667, 0.2289], ["N", 0.1667, 0.6667, 0.243], ["N", 0.3333, 1.0, 0.243], ["N", 0.1667, 0.1667, 0.243], ["N", 0.3333, 0.5, 0.243], ["N", 0.5, 0.8333, 0.243], ["N", 0.5, 0.3333, 0.243], ["N", 0.6667, 0.6667, 0.243], ["N", 0.8333, 1.0, 0.243], ["N", 0.6667, 0.1667, 0.243], ["N", 0.8333, 0.5, 0.243], ["N", 0.0, 0.8333, 0.243], ["N", 1.0, 0.3333, 0.243], ["H", 0.3333, 1.0, 0.2655], ["H", 0.1667, 0.1667, 0.2655], ["H", 0.3333, 0.5, 0.2655], ["H", 0.5, 0.8333, 0.2655], ["H", 0.6667, 0.6667, 0.2655], ["H", 0.6667, 0.1667, 0.2655], ["H", 0.8333, 0.5, 0.2655], ["H", 0.0, 0.8333, 0.2655], ["H", 1.0, 0.3333, 0.2655], ["O", 0.0184, 0.8493, 0.7119], ["O", 0.0086, 0.3463, 0.7074], ["O", 0.6084, 0.3968, 0.9141], ["O", 0.3447, 0.7796, 0.8136], ["O", 0.5087, 0.8388, 0.7107], ["O", 0.3499, 0.0941, 0.7113], ["O", 0.0692, 0.0853, 0.7717], ["O", 0.8086, 0.1375, 0.9596], ["O", 0.0064, 0.842, 0.9026], ["Sc", 0.7824, 0.5205, 0.8004], ["Er", 0.1817, 0.0139, 0.9299], ["O", 0.9726, 0.9838, 0.659], ["Sc", 0.3766, 0.0587, 0.8693], ["O", 0.6065, 0.4929, 0.8599], ["O", 0.3526, 0.5129, 0.9032], ["Er", 0.5308, 0.1878, 0.934], ["O", 0.8742, 0.6733, 0.7676], ["Sc", 0.6554, 0.952, 0.9381], ["Sc", 0.3371, 0.0053, 0.6733], ["O", 0.8426, 0.68, 0.6621], ["O", 0.5034, 0.0063, 0.657], ["O", 0.6378, 0.35, 0.777], ["Er", 0.2822, 0.5389, 0.8001], ["Sc", 0.5669, 0.8486, 0.8048], ["Er", 0.0639, 0.9459, 0.8525], ["O", 0.3539, 0.176, 0.9585], ["O", 0.1566, 0.1903, 0.7163], ["O", 0.3318, 0.3817, 0.7769], ["O", 0.4323, 0.1124, 0.8246], ["Sc", 0.976, 0.1734, 0.9368], ["O", 0.2401, 0.13, 0.883], ["Er", 0.1802, 0.3062, 0.8685], ["O", 0.2064, 0.6699, 0.9072], ["Sc", 0.0248, 0.6922, 0.6827], ["Sc", 0.6875, 0.5138, 0.6886], ["O", 0.6719, 0.1656, 0.7143], ["O", 0.7452, 0.9153, 0.7774], ["O", 0.0668, 0.319, 0.9065], ["Sc", 0.1642, 0.0264, 0.7349], ["O", 0.0007, 0.0066, 0.9558], ["O", 0.8622, 0.5203, 0.709], ["O", 0.5153, 0.5028, 0.6621], ["Sc", 0.6449, 0.9983, 0.6836], ["O", 0.5173, 0.8741, 0.9034], ["O", 0.687, 0.8172, 0.9593], ["Sc", 0.3357, 0.9507, 0.788], ["O", 0.702, 0.7119, 0.8959], ["O", 0.6978, 0.3306, 0.9631], ["O", 0.8734, 0.1998, 0.7661], ["Sc", 0.54, 0.5218, 0.8995], ["O", 0.6669, 0.8402, 0.6608], ["Er", 0.7039, 0.0296, 0.8699], ["O", 0.3471, 0.5282, 0.7114], ["O", 0.9857, 0.551, 0.7981], ["Sc", 0.2494, 0.1831, 0.7955], ["O", 0.6849, 0.6427, 0.8033], ["Sc", 0.1892, 0.4946, 0.9323], ["Sc", 0.5056, 0.6745, 0.685], ["Er", 0.0928, 0.3098, 0.7507], ["O", 0.0078, 0.5082, 0.6597], ["O", 0.9321, 0.6983, 0.8449], ["O", 0.2373, 0.8089, 0.7569], ["O", 0.3333, 0.1667, 0.6559], ["Sc", 0.3382, 0.7103, 0.7373], ["O", 0.1469, 0.3277, 0.9603], ["Sc", 0.6991, 0.3851, 0.874], ["O", 0.1911, 0.8528, 0.9583], ["O", 0.5114, 0.9919, 0.9596], ["O", 0.9196, 0.2151, 0.8526], ["O", 0.3355, 0.1131, 0.7657], ["Sc", 0.6197, 0.1912, 0.8066], ["O", 0.8335, 0.6635, 0.9569], ["Sc", 0.5252, 0.2028, 0.7402], ["O", 0.8673, 0.902, 0.83], ["Sc", 0.1168, 0.7258, 0.8225], ["O", 0.5472, 0.0487, 0.7703], ["O", 0.6778, 0.0498, 0.8219], ["O", 0.5342, 0.3824, 0.7205], ["Sc", 0.1783, 0.5128, 0.6832], ["O", 0.6685, 0.6707, 0.7108], ["Er", 0.3585, 0.6834, 0.8703], ["O", 0.3442, 0.6499, 0.6581], ["Er", 0.5402, 0.5393, 0.7556], ["O", 0.3307, 0.6647, 0.959], ["Er", 0.027, 0.6183, 0.7489], ["O", 0.8224, 0.0071, 0.9099], ["O", 0.1706, 0.8387, 0.6566], ["Sc", 0.8321, 0.3401, 0.688], ["O", 0.2146, 0.8618, 0.8611], ["Sc", 0.8372, 0.4952, 0.9401], ["O", 0.6889, 0.361, 0.6618], ["O", 0.8195, 0.1736, 0.66], ["Er", 0.3501, 0.3146, 0.6898], ["Er", 0.9203, 0.1164, 0.8087], ["O", 0.3159, 0.4977, 0.845], ["O", 0.1126, 0.5796, 0.852], ["Sc", 0.8377, 0.8175, 0.9281], ["Sc", 0.717, 0.7033, 0.8484], ["O", 0.1741, 0.5344, 0.7573], ["O", 0.0749, 0.348, 0.8043], ["O", 0.1815, 0.3398, 0.6598], ["O", 0.1328, 0.153, 0.8315], ["Sc", 0.0488, 0.6817, 0.8846], ["O", 0.8791, 0.5002, 0.8967], ["O", 0.8154, 0.0025, 0.7098], ["O", 0.4658, 0.6865, 0.7707], ["O", 0.3573, 0.0009, 0.9122], ["O", 0.5822, 0.7892, 0.8463], ["Sc", 0.3364, 0.8278, 0.9347], ["Sc", 0.9688, 0.4031, 0.8321], ["Sc", 0.8422, 0.8413, 0.6903], ["O", 0.1667, 0.6649, 0.7068], ["O", 0.6014, 0.1699, 0.8823], ["O", 0.0077, 0.5003, 0.9573], ["Sc", 0.7219, 0.0462, 0.7467], ["Er", 0.9972, 0.1648, 0.6825], ["O", 0.1439, 0.9112, 0.8067], ["Sc", 0.8624, 0.8263, 0.7871], ["O", 0.763, 0.3639, 0.8314]]}, "structure_after_r2scan": {"lattice_angstrom": [[9.567, 5.524, 0.0], [-9.567, 5.524, 0.0], [0.0, 0.0, 45.378]], "sites_fractional": [["Ga", 0.9995, 0.5011, 0.6189], ["Ga", 0.1645, 0.8323, 0.6159], ["Ga", 0.996, 0.9979, 0.6192], ["Ga", 0.1687, 0.3347, 0.6191], ["Ga", 0.3329, 0.6657, 0.6183], ["Ga", 0.3319, 0.1686, 0.6157], ["Ga", 0.4998, 0.4996, 0.6202], ["Ga", 0.6662, 0.8357, 0.6191], ["Ga", 0.4999, 0.0012, 0.6164], ["Ga", 0.6668, 0.3364, 0.6209], ["Ga", 0.8325, 0.6689, 0.6199], ["Ga", 0.8298, 0.1686, 0.6189], ["N", 0.1664, 0.6654, 0.6039], ["N", 0.3323, 0.0003, 0.6031], ["N", 0.162, 0.1657, 0.6042], ["N", 0.3347, 0.4987, 0.6044], ["N", 0.4993, 0.8331, 0.6041], ["N", 0.5023, 0.3362, 0.6046], ["N", 0.6659, 0.6678, 0.6055], ["N", 0.8307, 0.0023, 0.6046], ["N", 0.6662, 0.1713, 0.6044], ["N", 0.8333, 0.5027, 0.6052], ["N", 0.9966, 0.8331, 0.6041], ["N", 1.0, 0.3339, 0.6053], ["Ga", 0.1667, 0.6659, 0.561], ["Ga", 0.3334, 0.0, 0.5605], ["Ga", 0.1652, 0.1665, 0.5612], ["Ga", 0.3338, 0.4994, 0.5615], ["Ga", 0.5001, 0.8329, 0.5612], ["Ga", 0.5016, 0.3348, 0.5615], ["Ga", 0.6666, 0.6667, 0.562], ["Ga", 0.8329, 0.0004, 0.5615], ["Ga", 0.6672, 0.1683, 0.5614], ["Ga", 0.8332, 0.5005, 0.5619], ["Ga", 0.9987, 0.8332, 0.5612], ["Ga", 0.0002, 0.3334, 0.5618], ["N", 0.0, 0.5, 0.547], ["N", 0.1667, 0.8333, 0.547], ["N", 0.0, 0.0, 0.547], ["N", 0.1667, 0.3333, 0.547], ["N", 0.3333, 0.6667, 0.547], ["N", 0.3333, 0.1667, 0.547], ["N", 0.5, 0.5, 0.547], ["N", 0.6667, 0.8333, 0.547], ["N", 0.5, 0.0, 0.547], ["N", 0.6667, 0.3333, 0.547], ["N", 0.8333, 0.6667, 0.547], ["N", 0.8333, 0.1667, 0.547], ["Ga", 0.0, 0.5, 0.5038], ["Ga", 0.1667, 0.8333, 0.5038], ["Ga", 0.0, 0.0, 0.5038], ["Ga", 0.1667, 0.3333, 0.5038], ["Ga", 0.3333, 0.6667, 0.5038], ["Ga", 0.3333, 0.1667, 0.5038], ["Ga", 0.5, 0.5, 0.5038], ["Ga", 0.6667, 0.8333, 0.5038], ["Ga", 0.5, 0.0, 0.5038], ["Ga", 0.6667, 0.3333, 0.5038], ["Ga", 0.8333, 0.6667, 0.5038], ["Ga", 0.8333, 0.1667, 0.5038], ["N", 0.1667, 0.6667, 0.4897], ["N", 0.3333, 1.0, 0.4897], ["N", 0.1667, 0.1667, 0.4897], ["N", 0.3333, 0.5, 0.4897], ["N", 0.5, 0.8333, 0.4897], ["N", 0.5, 0.3333, 0.4897], ["N", 0.6667, 0.6667, 0.4897], ["N", 0.8333, 1.0, 0.4897], ["N", 0.6667, 0.1667, 0.4897], ["N", 0.8333, 0.5, 0.4897], ["N", 0.0, 0.8333, 0.4897], ["N", 1.0, 0.3333, 0.4897], ["Ga", 0.1667, 0.6667, 0.4466], ["Ga", 0.3333, 1.0, 0.4466], ["Ga", 0.1667, 0.1667, 0.4466], ["Ga", 0.3333, 0.5, 0.4466], ["Ga", 0.5, 0.8333, 0.4466], ["Ga", 0.5, 0.3333, 0.4466], ["Ga", 0.6667, 0.6667, 0.4466], ["Ga", 0.8333, 1.0, 0.4466], ["Ga", 0.6667, 0.1667, 0.4466], ["Ga", 0.8333, 0.5, 0.4466], ["Ga", 0.0, 0.8333, 0.4466], ["Ga", 1.0, 0.3333, 0.4466], ["N", 0.0, 0.5, 0.4325], ["N", 0.1667, 0.8333, 0.4325], ["N", 0.0, 0.0, 0.4325], ["N", 0.1667, 0.3333, 0.4325], ["N", 0.3333, 0.6667, 0.4325], ["N", 0.3333, 0.1667, 0.4325], ["N", 0.5, 0.5, 0.4325], ["N", 0.6667, 0.8333, 0.4325], ["N", 0.5, 0.0, 0.4325], ["N", 0.6667, 0.3333, 0.4325], ["N", 0.8333, 0.6667, 0.4325], ["N", 0.8333, 0.1667, 0.4325], ["Ga", 0.0, 0.5, 0.3894], ["Ga", 0.1667, 0.8333, 0.3894], ["Ga", 0.0, 0.0, 0.3894], ["Ga", 0.1667, 0.3333, 0.3894], ["Ga", 0.3333, 0.6667, 0.3894], ["Ga", 0.3333, 0.1667, 0.3894], ["Ga", 0.5, 0.5, 0.3894], ["Ga", 0.6667, 0.8333, 0.3894], ["Ga", 0.5, 0.0, 0.3894], ["Ga", 0.6667, 0.3333, 0.3894], ["Ga", 0.8333, 0.6667, 0.3894], ["Ga", 0.8333, 0.1667, 0.3894], ["N", 0.1667, 0.6667, 0.3753], ["N", 0.3333, 1.0, 0.3753], ["N", 0.1667, 0.1667, 0.3753], ["N", 0.3333, 0.5, 0.3753], ["N", 0.5, 0.8333, 0.3753], ["N", 0.5, 0.3333, 0.3753], ["N", 0.6667, 0.6667, 0.3753], ["N", 0.8333, 1.0, 0.3753], ["N", 0.6667, 0.1667, 0.3753], ["N", 0.8333, 0.5, 0.3753], ["N", 0.0, 0.8333, 0.3753], ["N", 1.0, 0.3333, 0.3753], ["H", 0.3333, 1.0, 0.3528], ["H", 0.1667, 0.1667, 0.3528], ["H", 0.3333, 0.5, 0.3528], ["H", 0.5, 0.8333, 0.3528], ["H", 0.6667, 0.6667, 0.3528], ["H", 0.6667, 0.1667, 0.3528], ["H", 0.8333, 0.5, 0.3528], ["H", 0.0, 0.8333, 0.3528], ["H", 1.0, 0.3333, 0.3528], ["Ga", 0.0043, 0.4994, 0.9976], ["Ga", 0.1695, 0.8335, 0.9978], ["Ga", 0.0007, 0.0006, 0.9976], ["Ga", 0.1641, 0.3301, 0.9995], ["Ga", 0.3348, 0.6675, 0.9986], ["Ga", 0.335, 0.1655, 0.9983], ["Ga", 0.5007, 0.4986, 0.0075], ["Ga", 0.6705, 0.8311, 0.9997], ["Ga", 0.5016, 0.9987, 0.0003], ["Ga", 0.6729, 0.3323, 0.0023], ["Ga", 0.8367, 0.667, 0.9981], ["Ga", 0.8301, 0.1647, 1.0], ["N", 0.1683, 0.6669, 0.0134], ["N", 0.3353, 0.0002, 0.0138], ["N", 0.1683, 0.1651, 0.0132], ["N", 0.3328, 0.4988, 0.0138], ["N", 0.5032, 0.8313, 0.0137], ["N", 0.502, 0.3317, 0.0142], ["N", 0.6699, 0.6649, 0.0142], ["N", 0.8358, 0.9989, 0.0139], ["N", 0.6659, 0.1631, 0.0155], ["N", 0.839, 0.5036, 0.0138], ["N", 0.0016, 0.8345, 0.0124], ["N", 0.9981, 0.3317, 0.014], ["Ga", 0.1662, 0.6669, 0.0563], ["Ga", 0.3333, 0.9996, 0.0566], ["Ga", 0.1664, 0.1658, 0.0563], ["Ga", 0.331, 0.5001, 0.0576], ["Ga", 0.5003, 0.8332, 0.0567], ["Ga", 0.4997, 0.3308, 0.0579], ["Ga", 0.6694, 0.6686, 0.0578], ["Ga", 0.8346, 0.0005, 0.0567], ["Ga", 0.6666, 0.1653, 0.0577], ["Ga", 0.8356, 0.5016, 0.0567], ["Ga", 0.0009, 0.8342, 0.056], ["Ga", 0.999, 0.3335, 0.0567], ["N", 0.0, 0.5, 0.0713], ["N", 0.1667, 0.8333, 0.0713], ["N", 0.0, 0.0, 0.0713], ["N", 0.1667, 0.3333, 0.0713], ["N", 0.3333, 0.6667, 0.0713], ["N", 0.3333, 0.1667, 0.0713], ["N", 0.5, 0.5, 0.0713], ["N", 0.6667, 0.8333, 0.0713], ["N", 0.5, 0.0, 0.0713], ["N", 0.6667, 0.3333, 0.0713], ["N", 0.8333, 0.6667, 0.0713], ["N", 0.8333, 0.1667, 0.0713], ["Ga", 0.0, 0.5, 0.1145], ["Ga", 0.1667, 0.8333, 0.1145], ["Ga", 0.0, 0.0, 0.1145], ["Ga", 0.1667, 0.3333, 0.1145], ["Ga", 0.3333, 0.6667, 0.1145], ["Ga", 0.3333, 0.1667, 0.1145], ["Ga", 0.5, 0.5, 0.1145], ["Ga", 0.6667, 0.8333, 0.1145], ["Ga", 0.5, 0.0, 0.1145], ["Ga", 0.6667, 0.3333, 0.1145], ["Ga", 0.8333, 0.6667, 0.1145], ["Ga", 0.8333, 0.1667, 0.1145], ["N", 0.1667, 0.6667, 0.1286], ["N", 0.3333, 1.0, 0.1286], ["N", 0.1667, 0.1667, 0.1286], ["N", 0.3333, 0.5, 0.1286], ["N", 0.5, 0.8333, 0.1286], ["N", 0.5, 0.3333, 0.1286], ["N", 0.6667, 0.6667, 0.1286], ["N", 0.8333, 1.0, 0.1286], ["N", 0.6667, 0.1667, 0.1286], ["N", 0.8333, 0.5, 0.1286], ["N", 0.0, 0.8333, 0.1286], ["N", 1.0, 0.3333, 0.1286], ["Ga", 0.1667, 0.6667, 0.1717], ["Ga", 0.3333, 1.0, 0.1717], ["Ga", 0.1667, 0.1667, 0.1717], ["Ga", 0.3333, 0.5, 0.1717], ["Ga", 0.5, 0.8333, 0.1717], ["Ga", 0.5, 0.3333, 0.1717], ["Ga", 0.6667, 0.6667, 0.1717], ["Ga", 0.8333, 1.0, 0.1717], ["Ga", 0.6667, 0.1667, 0.1717], ["Ga", 0.8333, 0.5, 0.1717], ["Ga", 0.0, 0.8333, 0.1717], ["Ga", 1.0, 0.3333, 0.1717], ["N", 0.0, 0.5, 0.1858], ["N", 0.1667, 0.8333, 0.1858], ["N", 0.0, 0.0, 0.1858], ["N", 0.1667, 0.3333, 0.1858], ["N", 0.3333, 0.6667, 0.1858], ["N", 0.3333, 0.1667, 0.1858], ["N", 0.5, 0.5, 0.1858], ["N", 0.6667, 0.8333, 0.1858], ["N", 0.5, 0.0, 0.1858], ["N", 0.6667, 0.3333, 0.1858], ["N", 0.8333, 0.6667, 0.1858], ["N", 0.8333, 0.1667, 0.1858], ["Ga", 0.0, 0.5, 0.2289], ["Ga", 0.1667, 0.8333, 0.2289], ["Ga", 0.0, 0.0, 0.2289], ["Ga", 0.1667, 0.3333, 0.2289], ["Ga", 0.3333, 0.6667, 0.2289], ["Ga", 0.3333, 0.1667, 0.2289], ["Ga", 0.5, 0.5, 0.2289], ["Ga", 0.6667, 0.8333, 0.2289], ["Ga", 0.5, 0.0, 0.2289], ["Ga", 0.6667, 0.3333, 0.2289], ["Ga", 0.8333, 0.6667, 0.2289], ["Ga", 0.8333, 0.1667, 0.2289], ["N", 0.1667, 0.6667, 0.243], ["N", 0.3333, 1.0, 0.243], ["N", 0.1667, 0.1667, 0.243], ["N", 0.3333, 0.5, 0.243], ["N", 0.5, 0.8333, 0.243], ["N", 0.5, 0.3333, 0.243], ["N", 0.6667, 0.6667, 0.243], ["N", 0.8333, 1.0, 0.243], ["N", 0.6667, 0.1667, 0.243], ["N", 0.8333, 0.5, 0.243], ["N", 0.0, 0.8333, 0.243], ["N", 1.0, 0.3333, 0.243], ["H", 0.3333, 1.0, 0.2655], ["H", 0.1667, 0.1667, 0.2655], ["H", 0.3333, 0.5, 0.2655], ["H", 0.5, 0.8333, 0.2655], ["H", 0.6667, 0.6667, 0.2655], ["H", 0.6667, 0.1667, 0.2655], ["H", 0.8333, 0.5, 0.2655], ["H", 0.0, 0.8333, 0.2655], ["H", 1.0, 0.3333, 0.2655], ["O", 0.0117, 0.8486, 0.7112], ["O", 0.001, 0.3438, 0.7079], ["O", 0.6024, 0.3935, 0.9147], ["O", 0.328, 0.7748, 0.8127], ["O", 0.4989, 0.8364, 0.7102], ["O", 0.3384, 0.0946, 0.7113], ["O", 0.0617, 0.089, 0.7715], ["O", 0.8085, 0.137, 0.9598], ["O", 0.0037, 0.8449, 0.903], ["Sc", 0.7676, 0.5114, 0.7981], ["Er", 0.1785, 0.0128, 0.9296], ["O", 0.9674, 0.9869, 0.6592], ["Sc", 0.368, 0.0575, 0.8694], ["O", 0.5953, 0.4909, 0.8613], ["O", 0.3469, 0.515, 0.9017], ["Er", 0.5252, 0.1853, 0.9336], ["O", 0.8629, 0.67, 0.7669], ["Sc", 0.6539, 0.9531, 0.9379], ["Sc", 0.3284, 0.0014, 0.6741], ["O", 0.8356, 0.678, 0.6619], ["O", 0.4951, 0.0036, 0.6572], ["O", 0.6331, 0.3311, 0.7756], ["Er", 0.2677, 0.5382, 0.7992], ["Sc", 0.5514, 0.8526, 0.8043], ["Er", 0.0567, 0.9453, 0.8529], ["O", 0.351, 0.1734, 0.9581], ["O", 0.1488, 0.1904, 0.7164], ["O", 0.3114, 0.3824, 0.7748], ["O", 0.4255, 0.106, 0.8247], ["Sc", 0.9741, 0.1729, 0.9364], ["O", 0.2287, 0.127, 0.8832], ["Er", 0.1659, 0.3006, 0.8676], ["O", 0.2043, 0.6704, 0.9065], ["Sc", 0.0174, 0.6911, 0.6831], ["Sc", 0.6785, 0.5102, 0.6885], ["O", 0.6601, 0.1603, 0.7145], ["O", 0.733, 0.9077, 0.7784], ["O", 0.0631, 0.3191, 0.9063], ["Sc", 0.1552, 0.0256, 0.7358], ["O", 0.0009, 0.0073, 0.9556], ["O", 0.8554, 0.5191, 0.7091], ["O", 0.5058, 0.4975, 0.6618], ["Sc", 0.638, 0.9981, 0.684], ["O", 0.5161, 0.8785, 0.9033], ["O", 0.6852, 0.8184, 0.9594], ["Sc", 0.3221, 0.9499, 0.7895], ["O", 0.695, 0.7098, 0.8971], ["O", 0.6899, 0.3251, 0.9628], ["O", 0.8609, 0.1892, 0.7661], ["Sc", 0.5328, 0.5191, 0.9005], ["O", 0.6593, 0.8388, 0.6604], ["Er", 0.695, 0.0276, 0.8705], ["O", 0.3503, 0.5234, 0.7125], ["O", 0.9761, 0.5511, 0.7977], ["Sc", 0.2378, 0.1874, 0.795], ["O", 0.6863, 0.6395, 0.8066], ["Sc", 0.1844, 0.4944, 0.9316], ["Sc", 0.4982, 0.6741, 0.684], ["Er", 0.0792, 0.3076, 0.7519], ["O", 0.0041, 0.5067, 0.6601], ["O", 0.9313, 0.7034, 0.8471], ["O", 0.221, 0.815, 0.7561], ["O", 0.3284, 0.1634, 0.6559], ["Sc", 0.327, 0.723, 0.7383], ["O", 0.1462, 0.3289, 0.9599], ["Sc", 0.6927, 0.385, 0.8742], ["O", 0.1892, 0.8539, 0.9578], ["O", 0.5099, 0.994, 0.9592], ["O", 0.9203, 0.2181, 0.8522], ["O", 0.329, 0.1151, 0.7663], ["Sc", 0.6139, 0.1834, 0.8071], ["O", 0.8296, 0.6611, 0.957], ["Sc", 0.5163, 0.2039, 0.7401], ["O", 0.8592, 0.9028, 0.8316], ["Sc", 0.1031, 0.7228, 0.8233], ["O", 0.5325, 0.0222, 0.7729], ["O", 0.6784, 0.0507, 0.8231], ["O", 0.5219, 0.3779, 0.7196], ["Sc", 0.1684, 0.5094, 0.6845], ["O", 0.657, 0.6684, 0.7095], ["Er", 0.3462, 0.673, 0.8695], ["O", 0.3327, 0.6434, 0.6583], ["Er", 0.4962, 0.5375, 0.7483], ["O", 0.3288, 0.6652, 0.9585], ["Er", 0.0178, 0.6217, 0.7494], ["O", 0.819, 0.0089, 0.9095], ["O", 0.1642, 0.8359, 0.6564], ["Sc", 0.8241, 0.337, 0.6891], ["O", 0.208, 0.8637, 0.8612], ["Sc", 0.8288, 0.4906, 0.94], ["O", 0.6855, 0.3604, 0.6616], ["O", 0.8157, 0.1728, 0.6604], ["Er", 0.3387, 0.3061, 0.6893], ["Er", 0.912, 0.1133, 0.8093], ["O", 0.2944, 0.4889, 0.8435], ["O", 0.1042, 0.5791, 0.852], ["Sc", 0.835, 0.8169, 0.9283], ["Sc", 0.7058, 0.7045, 0.8496], ["O", 0.1642, 0.5368, 0.7564], ["O", 0.062, 0.3457, 0.8023], ["O", 0.1729, 0.3344, 0.6606], ["O", 0.1227, 0.1509, 0.8312], ["Sc", 0.0427, 0.6837, 0.8851], ["O", 0.8725, 0.5002, 0.8968], ["O", 0.8073, 0.9992, 0.7095], ["O", 0.451, 0.6879, 0.7702], ["O", 0.3526, 0.0018, 0.9121], ["O", 0.5662, 0.7856, 0.8462], ["Sc", 0.3358, 0.8286, 0.9337], ["Sc", 0.9607, 0.4022, 0.8318], ["Sc", 0.8357, 0.8399, 0.6902], ["O", 0.1607, 0.666, 0.7069], ["O", 0.5982, 0.169, 0.8825], ["O", 0.0025, 0.4984, 0.9569], ["Sc", 0.7097, 0.0339, 0.7475], ["Er", 0.9895, 0.1628, 0.684], ["O", 0.1296, 0.9086, 0.8072], ["Sc", 0.8465, 0.816, 0.789], ["O", 0.754, 0.3626, 0.8311]]}, "definitions": "The barrier for holes is the channel's valence edge less the insulator's, and that for electrons is the insulator's conduction edge less the channel's. By our own rule, the glass's valence edge passes over one filled level for every 20 anions, which in oxides usually puts it 0.2 to 0.7 eV under the highest, and with nitrogen can put it further. Its conduction edge passes over up to as many empty levels that are spread over fewer than ten atoms.", "run_times": ["r²SCAN and HSE06 on the channel's crystal in our DFT code (4 atoms): 11 s on 16 vCPUs (Intel Xeon).", "melt, quench and vibrations of the glass with PET-MAD, 6 runs (100 atoms): 2,202 to 2,689 s each on 4 vCPUs (AMD EPYC).", "r²SCAN relaxation of the glass in our DFT code, 6 runs (100 atoms): 95 to 447 s each on 16 vCPUs (AMD EPYC, Intel Xeon).", "levels of the glass in our DFT code, once with HSE06 and twice with dielectric-dependent PBE0, 6 runs (100 atoms): 239 to 318 s each on 16 vCPUs (AMD EPYC).", "melt and quench of the insulator on the channel with PET-MAD, 10 runs (287 atoms): 1,365 to 4,571 s each on 16 vCPUs (AMD EPYC).", "r²SCAN relaxation of the stack in our DFT code, 10 runs (377 atoms): 403 to 1,712 s each on 16 vCPUs (AMD EPYC, Intel Xeon)."]}